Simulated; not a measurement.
{"film": "Ir", "face": "Ir(111)", "precursor": "Ir(acac)3", "co_reactants": ["O2", "CH3OH"], "abbreviations": {"Hacac": "acetylacetone (enol), C5H8O2", "acac": "acetylacetonate, C5H7O2"}, "about": "A calculated cycle of thermal atomic layer deposition (ALD), in growth on one face of the film itself, so it says nothing of nucleation on another material. Its values are calculated, and use a measurement only where they say so. The precursor and the process may never have been tried, and volatility wasn't calculated. * marks an adsorbed species, (g) a gas and (s) a solid. Formulas show which atoms are joined, and no multiple bonds.", "caveat": "In rev-vdW-DF2's tests of this slab with Cl, CO and an adatom, a finer k-mesh than the energies' moved an energy of adsorption by up to 0.02 eV (1.0%), a wider cell (where the site was the same) by 0.05 eV (2.3%), and more held layers by 0.06 eV (2.9%), where the percentages are of those energies' mean size.", "series": ["Thermal ALD on Ir(111) with O2 and then CH3OH, in which the metal's precursor changes", "Thermal ALD on Ir(111) from Ir(acac)3, in which the co-reactant changes", "Thermal ALD from Ir(acac)3 and O2 and then CH3OH, in which the film or its face changes"], "conditions": "Ir(acac)3 at 10 Pa for 2 s, then O2 at 100 Pa for 10 s, then CH3OH at 100 Pa for 10 s, each followed by 5 s in vacuum.", "method": {"slab": "The slab was cut from the crystal at rev-vdW-DF2's lattice (a = 3.859 Å), and is 11.1 Å thick, with its lowest 67% of atoms held.", "dft": "Plane-wave PAW DFT in our DFT code. Each adsorbed fragment and each step was calculated alone on a slab about 11 to 14 Å wide. Learned potentials proposed poses and paths, and rev-vdW-DF2 gave the structures and the adsorbates' harmonic vibrations. r²SCAN+rVV10, optB88-vdW and RPBE are single points on those. optB88-vdW is close kin to rev-vdW-DF2, so their agreement shows little. RPBE has no dispersion, and can leave a molecule unbound on those structures, which acts as a false barrier to its landing, so its kinetics means little for bulky precursors.", "network": "The steps were listed by rule: the loss of each ligand, the scissions of small fragments, chosen transfers of H and of ligands, and the ways to volatile products. A step outside that list may be faster. A metal complex or silane that any of our cycles doses is taken only in the pose in which it lands, even where a step makes it on the face. Some have a form that is lower by 0.2 to about 2 eV, so such a step can be far too slow. A larger ligand breaks down only by the one or two routes that a rough search with the learned potential PET-MAD found easiest, and takes H in one order. That choice matters: for one Ru precursor, adding other cycles' carbon fragments cut the growth 7 to 600 times, and the precursor's own deposition thousands of times.", "rates": "Harmonic transition-state theory, on the adsorbates' own modes less a saddle's lowest, with those under 50 cm⁻¹ raised to that, and ideal gases with their full entropy. There's no tunnelling, and equivalent paths count once. Diffusion and a molecule's landing in its adsorbed state are assumed to have no barrier. An atom joins or leaves a solid, with no barrier, as a bare adatom. On a flat face a lone one usually lies well above the solid, so the last ligand may leave more easily at a real step or island. A metal atom can also do so with one of the face's O, as at a kink, and in a further run with one halogen. Either can give etching, which may or may not be real. Where DFT's layers of a compound film's own elements, or of Al or Zn, gather into islands, atoms also pass straight between those and the solids, which can speed etching as well as growth, though a step's values are a lone adatom's. Other atoms first have to leave theirs.", "simulation": "Our own mean-field rate equations, with 15 sites a nm² and nothing fitted to measurements, ran from the clean face for up to 100 cycles. Residues can go on building up for thousands, so even a growth that isn't marked as still changing may later fall, or stop. By-products never return, one with a metal, Si or B but no C or H leaves no faster than its vapour pressure in that functional allows (where it isn't also a reactant, and the calculated solids and 100 Pa of O2 can make it up; RPBE's is often many powers of ten above the others', and can give false etching), and the face keeps its structure. In a cycle, residues stay on top and block the face, and a solid that their chemical potentials favour is only noted. The precursor was also run by itself, on the steps that all its cycles on this face share, and once more with its metal's carbides, nitrides, oxides and phosphides free to grow and one atomic layer of the film within reach. Any carbon of its own can also become graphite, with no barrier, in a third such run, and in no other. In those three its own O, and its N except on a nitride, are crowded as its other fragments are. No other solid has a surface of its own, so the model can miss the growth of an oxide that ends a real window. The cycles ended sooner only where they repeated exactly, or were very slow to integrate. Any others are marked as still changing if their deposit varied by over 5% plus 0.005 atoms a nm² in the last 30, unless they swing. A swing's mean can depend on the time steps. Bare foreign adatoms that are under 1e-20 a site name no solid, unless the face also holds islands of them, or bare carbon chains.", "crowding": "A fragment's binding weakens as in DFT's layers of it, or of one with the same two or more atoms other than H, and steeply beyond the densest, which a small cell can make too sharp for a large ligand. Any other, and NH3, is raised by the layer's spreading pressure times its van der Waals footprint, and if it's volatile by at most its binding. Any attraction in DFT's layers is left out, unless single atoms gather into islands. A gas with a calculated vapour pressure counts as volatile above 1e-4 Pa, a sharp switch that can itself start or stop the growth. Only this cycle's own layers lend their curves, so another cycle on this face may crowd the same fragment differently. A molecule that may lie on top of the layer takes almost no room, so one that evaporates slowly can pile up past a layer. A metal complex's saddle is raised as its reactants are, and any other by the mean of its two sides. There are no hydrogen bonds between unlike species, so NH3 and H2O are hindered too much. In 5678 of our rev-vdW-DF2 calculations of a fragment or a saddle in a layer of another, made after this rule was chosen, the mean rise was 0.52 eV, and 0.80 eV by this rule, whose mean error was 0.50 eV (77% of the rises' mean size). 40% of those layers were of O, CO, Cl or F, and 75% on pure metals. A full layer can jam, since a step's products need their whole size in it, which can give a false lack of growth. Growth can be very sensitive to those sizes: making one residue 7% smaller cut one cycle's a hundredfold, and giving fragments that differ only in H their own sizes, in place of one, moved some onsets by over 200 K, in several functionals alike. The model also assumes that H crowds only H, that bare metal atoms crowd only each other, that a co-reactant's own O, N, halogen, Si, B, Al or Zn species crowd only each other (but for O beside a halide or oxide precursor), and that all the rest crowd each other. In DFT's layers those groups do crowd each other. The assumption stands in for a real layer's defects and for reactions on top of it, so the groups' amounts can add up to more than a real face holds. One further run has a single group. Where a layer was calculated in two cells, and its lone fragment binds more strongly in the wider one than in the narrower, that gain is left out, as is any smaller repulsion."}, "checks_against_measurements": ["This model missed our pass mark against published processes (70% of each outcome right, and temperatures within 50 K, better than guessing their median and 75% in order). So did an earlier version, whose cases guided its changes. It ran at its own doses, on flat faces, and is fitted to no case, but wasn't built blind to any. Growth counted, self-limited or not, at any temperature that the paper tried, unless one foreign solid stayed favoured. The figures are rev-vdW-DF2's. Its new cases are too few for a pass. Of 6 processes that grew the metal, it grew it in 3, but all of those are just old cases with one more dose. In 6 that grew an oxide or a nitride, it grew no metal, but nothing else either. For 7 precursors, its temperatures of decomposition were a mean 219 K from the published ones (42% of the absolute temperature; +162 K with its sign), or 120 K (23%; +40 K) if their carbon can become graphite, against 85 K for guessing their median. Many of the published ones are only upper bounds, and one is disputed. On the old cases, which are no test of the changes, it grew the metal in 19 of the 24 that did (RPBE in 4, and rev-vdW-DF2 in 2 if every adsorbate crowds every other), and wrongly in 3 of the 11 that didn't. It was off by 78 K (16%; +58 K) in 18 lowest reported temperatures of growth, against 47 K for guessing, and by 267 K (50%; +255 K) in 8 of decomposition, or 126 K (24%; +37 K) with graphite, against 86 K. Temperatures outside 50 to 650 °C count as those ends, and without graphite 9 of the 15 precursors didn't decompose below 650 °C. Most of the processes that grew the metal burn the ligands of Ru, Rh or Ir, and none confirms the model's growth from a chloride, or of a silicide or an aluminide.", "Against the tabulated enthalpies of 26 whole reactions of 12 precursors (halides, carbonyls and RuO₄), for each molecule of precursor, the mean absolute error was 1.57 eV (47% of the mean size) in rev-vdW-DF2, 1.59 (47%) in r²SCAN+rVV10, 1.94 (57%) in optB88-vdW and 1.76 (52%) in RPBE. Every one was too far uphill in every method, so the methods' spread doesn't show this error. VASP repeated three of them in all but RPBE, and was a further 0.05 to 0.36 eV uphill (2% to 13% of the error). In rev-vdW-DF2, 93 differences between them of over 0.3 eV (5.1 on average) were 15% off, and 95% had the right sign. So rev-vdW-DF2 missed our pass mark (0.5 eV and 15%). For 3 that burn two precursors' ligands, the mean absolute error was 5.53 eV (8.9% of the mean size) in rev-vdW-DF2, 4.46 (7.1%) in r²SCAN+rVV10, 5.67 (9.1%) in optB88-vdW and 4.88 (7.8%) in RPBE. So rev-vdW-DF2 missed our pass mark (the same).", "Against 15 barriers of small molecules on Ru, Rh, Ir and NiAl, derived from measurements (three are those of functionals that match molecular beams, one of them RPBE), the mean absolute error was 0.41 eV (46% of the mean size) in rev-vdW-DF2, 0.50 (55%) in r²SCAN+rVV10, 0.35 (39%) in optB88-vdW and 0.16 (18%) in RPBE. On average rev-vdW-DF2 put the 7 from the gas 0.56 eV (77%) too low, the 5 splittings on the surface 0.29 eV (31%) too low and the 3 recombinations 0.28 eV (22%) too high. In rev-vdW-DF2, 29 differences between them of over 0.2 eV (0.87 on average) were 58% off, and 86% had the right sign. So rev-vdW-DF2 missed our pass mark (0.2 eV and 25%, with differences under 50% off and 85% right in sign). RPBE met it. Trends between faces are barely tested. No measured case had a halogen, a precursor or a large ligand, or was on Mo or a silicide.", "Against 9 binding energies of H, O and small molecules on Ru, Rh and Ir, derived from measurements, the mean absolute error was 0.33 eV (29% of the mean size) in rev-vdW-DF2, 0.49 (43%) in r²SCAN+rVV10, 0.33 (29%) in optB88-vdW and 0.29 (25%) in RPBE. In rev-vdW-DF2, all of them were too strong. RPBE's error is mostly that of NH₃ and two alkanes, which it binds too weakly or not at all. In rev-vdW-DF2, 7 differences between them of over 0.2 eV (0.61 on average) were 25% off, and 100% had the right sign. So rev-vdW-DF2 missed our pass mark (0.2 eV and 25%, with differences under 50% off and 85% right in sign). Trends between faces are barely tested. No measured case had a halogen, a precursor or a large ligand, or was on Mo or a compound."], "this_network": {"fragments": 60, "steps": {"with a saddle": 119, "with an estimated top": 4, "left out for want of a value": 1}, "layers": 11, "left_out": ["CH3CH* + O* → CH3C* + OH*"]}, "how_steps_are_given": "Each functional's list is the reaction energy and the barrier (electronic, in eV), and log10 of the rate constant per second at 200, 300 and 400 °C. All are for the bare face, and count from reactants that lie apart, so crowding changes them. A rate is the constant times each reactant's coverage, and a landing's is for one site at its dose's pressure. The bonds and the prefactor are rev-vdW-DF2's, and the prefactor goes with the electronic barrier at 300 °C. The lists of fastest steps rank only scissions, chosen transfers and desorption, and not additions or most other reverse steps, which may be faster.", "cycle": {"simulation": "rev-vdW-DF2's at 275 °C", "outcome": "self-limited growth", "its last cycle's balance for each Ir atom, to two figures, without traces but with side reactions, which an endless supply of gas can make huge": "Ir(acac)3(g) + 400 CH3OH(g) + 36 O2(g) → Ir(s) + 40 CO2(g) + 33 HCHO(g) + 350 CO(g) + 760 H2(g) + 23 H2O(g)", "route": "One closed route along that cycle's net flows, for one unit of Ir. Others run beside it, so its net reaction needn't be the balance. On balance this route takes up no CH3OH.", "net": {"reaction": "Ir(acac)3(g) + 21/2 O2(g) → Ir(s) + 9 CO2(g) + 6 CO(g) + 15/2 H2(g) + 3 H2O(g)", "electronic energy, and free energy at 200, 300 and 400 °C with each gas at 1 bar, in eV": {"rev-vdW-DF2": [-33.85, -44.68, -46.58, -48.5], "r²SCAN+rVV10": [-32.14, -42.97, -44.87, -46.79], "optB88-vdW": [-34.13, -44.95, -46.86, -48.78], "RPBE": [-35.31, -46.14, -48.04, -49.96]}, "agreement": "The functionals agree on the sign at 300 °C, where they differ by up to 3.17 eV, or 7% of its mean size.", "by_other_methods": {"about": "Enthalpy at 298 K, partly from measurement. The gases and the solid's free atoms are in each method, in Gaussians, with rev-vdW-DF2's vibrations. The atoms condense by their elements' measured enthalpies of sublimation (CRC Handbook, 2000), and a compound forms from its elements in rev-vdW-DF2. It has no spin–orbit coupling, whose lowering of a heavy atom would put deposition further downhill. No rate or simulation uses it. Against the tabulated enthalpies of 12 reductions of gaseous halides and oxides by H₂, the mean absolute error was 0.46 eV (20% of the mean size) in ωB97M-V, 0.55 (23%) in ωB97M(2) and 0.35 (15%) in CCSD(T). So ωB97M-V missed our pass mark (0.5 eV and 15%). On the 26 reactions by which the slabs' methods were checked, the mean absolute error was 0.72 eV (21% of the mean size) in ωB97M-V, 0.85 (25%) in ωB97M(2) and 0.32 (9.4%) in CCSD(T). On the 3 that burn ligands, the mean absolute error was 1.68 eV (2.7% of the mean size) in ωB97M-V, 1.68 (2.7%) in ωB97M(2) and 0.32 (2.1%) in CCSD(T) (on the 1 that gave a value). No scored case had Rh or Ir.", "enthalpy_at_25_°C_eV": {"ωB97M-V": -38.55, "ωB97M(2)": -38.52}}}, "doses": [{"dose": "Ir(acac)3", "sum": "Ir(acac)3(g) → Ir(s) + 6 CO(g) + 15/2 H2(g) + 6 CH* + 3 C*", "steps": [{"step": "Ir(acac)3(g) → Ir(acac)3*", "rev-vdW-DF2": [-2.22, 0.0, 3.6, 3.5, 3.5], "r²SCAN+rVV10": [-3.06, 0.0, 3.6, 3.5, 3.5], "optB88-vdW": [-2.22, 0.0, 3.6, 3.5, 3.5], "RPBE": [1.53, 1.53, -22.2, -19.4, -17.3]}, {"step": "Ir(acac)3* → Ir(CH3C(O)CC(CH3)O)(acac)2* + H*", "rev-vdW-DF2": [-0.91, 0.5, 9.5, 10.2, 10.7], "r²SCAN+rVV10": [-1.14, 0.5, 9.6, 10.3, 10.8], "optB88-vdW": [-0.9, 0.57, 8.8, 9.6, 10.2], "RPBE": [0.07, 0.55, 9.0, 9.8, 10.4], "bonds_at_the_saddle": "C–H 1.54 Å", "log10_prefactor": 14.6}, {"step": "Ir(CH3C(O)CC(CH3)O)(acac)2* → Ir(acac)2* + CH3C(O)CC(CH3)O*", "rev-vdW-DF2": [-0.49, 0.66, 6.4, 7.6, 8.5], "r²SCAN+rVV10": [-0.49, 0.75, 5.4, 6.8, 7.8], "optB88-vdW": [-0.45, 0.67, 6.3, 7.6, 8.4], "RPBE": [-1.0, 0.49, 8.2, 9.1, 9.8], "bonds_at_the_saddle": "Ir–O 3.27 Å", "log10_prefactor": 13.4}, {"step": "Ir(acac)2* → Ir(CH3C(O)CC(CH3)O)(acac)* + H*", "rev-vdW-DF2": [-0.8, 0.57, 8.1, 8.8, 9.3], "r²SCAN+rVV10": [-0.83, 0.56, 8.3, 8.9, 9.4], "optB88-vdW": [-0.54, 0.87, 5.0, 6.2, 7.1], "RPBE": [-0.56, 1.08, 2.8, 4.4, 5.5], "bonds_at_the_saddle": "C–H 1.50 Å", "log10_prefactor": 13.9}, {"step": "Ir(CH3C(O)CC(CH3)O)(acac)* → Ir(acac)* + CH3C(O)CC(CH3)O*", "rev-vdW-DF2": [0.24, 0.96, 4.0, 5.8, 7.1], "r²SCAN+rVV10": [0.2, 0.96, 4.0, 5.8, 7.1], "optB88-vdW": [0.21, 0.89, 4.7, 6.5, 7.6], "RPBE": [-0.28, 0.7, 6.8, 8.2, 9.1], "bonds_at_the_saddle": "Ir–O 2.69 Å", "log10_prefactor": 14.3}, {"step": "Ir(acac)* → Ir(CH3C(O)CC(CH3)O)* + H*", "rev-vdW-DF2": [-0.18, 0.9, 5.1, 6.5, 7.6], "r²SCAN+rVV10": [-0.25, 0.91, 4.9, 6.4, 7.5], "optB88-vdW": [-0.1, 0.95, 4.4, 6.0, 7.2], "RPBE": [0.08, 1.09, 3.0, 4.9, 6.1], "bonds_at_the_saddle": "C–H 1.50 Å", "log10_prefactor": 14.4}, {"step": "Ir(CH3C(O)CC(CH3)O)* → Ir* + CH3C(O)CC(CH3)O*", "rev-vdW-DF2": [0.32, 0.93, 3.7, 5.5, 6.7], "r²SCAN+rVV10": [0.33, 0.97, 3.3, 5.1, 6.4], "optB88-vdW": [0.27, 0.83, 4.8, 6.3, 7.4], "RPBE": [0.18, 0.78, 5.3, 6.7, 7.8], "bonds_at_the_saddle": "Ir–O 2.68 Å", "log10_prefactor": 13.6}, {"step": "CH3C(O)CC(CH3)O* → CH3C(C)O* + CH3CO*", "times": "3", "rev-vdW-DF2": [-0.19, 0.73, 5.0, 6.3, 7.1], "r²SCAN+rVV10": [-0.17, 0.74, 4.9, 6.2, 7.1], "optB88-vdW": [-0.17, 0.83, 4.0, 5.4, 6.4], "RPBE": [-0.48, 0.88, 3.5, 5.0, 6.0], "bonds_at_the_saddle": "C–C 1.90 Å", "log10_prefactor": 12.7}, {"step": "CH3C(C)O* → CH3CO* + C*", "times": "3", "rev-vdW-DF2": [-0.16, 0.63, 5.1, 6.3, 7.0], "r²SCAN+rVV10": [-0.36, 0.52, 6.3, 7.2, 7.8], "optB88-vdW": [-0.11, 0.71, 4.3, 5.6, 6.5], "RPBE": [0.12, 0.95, 1.7, 3.4, 4.6], "bonds_at_the_saddle": "C–C 1.96 Å", "log10_prefactor": 11.8}, {"step": "CH3CO* → CH2CO* + H*", "times": "6", "rev-vdW-DF2": [0.23, 0.95, 3.2, 4.7, 5.8], "r²SCAN+rVV10": [0.11, 0.88, 3.9, 5.4, 6.4], "optB88-vdW": [0.33, 1.08, 1.8, 3.5, 4.8], "RPBE": [0.49, 1.19, 0.6, 2.6, 4.0], "bonds_at_the_saddle": "C–H 1.48 Å", "log10_prefactor": 13.1}, {"step": "CH2CO* → CHCO* + H*", "times": "6", "rev-vdW-DF2": [-0.23, 0.38, 10.8, 11.3, 11.7], "r²SCAN+rVV10": [-0.17, 0.45, 10.1, 10.7, 11.2], "optB88-vdW": [-0.22, 0.42, 10.3, 10.9, 11.4], "RPBE": [-0.35, 0.26, 12.1, 12.4, 12.6], "bonds_at_the_saddle": "C–H 1.43 Å", "log10_prefactor": 14.7}, {"step": "CHCO* → CO* + CH*", "times": "6", "rev-vdW-DF2": [-1.31, 0.41, 9.4, 10.1, 10.6], "r²SCAN+rVV10": [-1.49, 0.37, 9.9, 10.5, 10.9], "optB88-vdW": [-1.3, 0.44, 9.2, 9.9, 10.4], "RPBE": [-1.37, 0.39, 9.6, 10.3, 10.8], "bonds_at_the_saddle": "C–C 1.66 Å", "log10_prefactor": 13.7}, {"step": "CO* → CO(g)", "times": "6", "rev-vdW-DF2": [2.18, 2.18, -6.5, -2.7, 0.0], "r²SCAN+rVV10": [2.43, 2.43, -9.2, -4.8, -1.8], "optB88-vdW": [2.13, 2.13, -6.0, -2.3, 0.4], "RPBE": [1.8, 1.8, -2.5, 0.7, 2.9], "log10_prefactor": 16.5}, {"step": "2 H* → H2*", "times": "15/2", "rev-vdW-DF2": [0.96, 1.01, 4.0, 6.0, 7.3], "r²SCAN+rVV10": [1.18, 1.19, 2.2, 4.4, 6.0], "optB88-vdW": [0.88, 0.95, 4.7, 6.5, 7.8], "RPBE": [0.77, 0.93, 4.9, 6.7, 7.9], "bonds_at_the_saddle": "H–H 0.76 Å", "log10_prefactor": 14.9}, {"step": "H2* → H2(g)", "times": "15/2", "rev-vdW-DF2": [0.05, 0.05, 11.1, 11.0, 11.0], "r²SCAN+rVV10": [0.06, 0.06, 11.0, 10.9, 10.9], "optB88-vdW": [0.06, 0.06, 11.0, 10.9, 10.9], "RPBE": [-0.02, 0.0, 11.8, 11.6, 11.5], "log10_prefactor": 11.4}, {"step": "Ir* → Ir(s)", "reaction_energy_eV": {"rev-vdW-DF2": -1.83, "r²SCAN+rVV10": -1.93, "optB88-vdW": -1.73, "RPBE": -1.72}}]}, {"dose": "O2", "sum": "21/2 O2(g) + 6 CH* + 3 C* → 9 CO2(g) + 3 H2O(g)", "steps": [{"step": "O2(g) → O2*", "times": "21/2", "rev-vdW-DF2": [-1.59, 0.0, 5.2, 5.1, 5.1], "r²SCAN+rVV10": [-1.55, 0.0, 5.2, 5.1, 5.1], "optB88-vdW": [-1.61, 0.0, 5.2, 5.1, 5.1], "RPBE": [-0.87, 0.0, 5.2, 5.1, 5.1]}, {"step": "O2* → 2 O*", "times": "21/2", "rev-vdW-DF2": [-2.37, 0.13, 11.9, 12.1, 12.3], "r²SCAN+rVV10": [-2.57, 0.22, 10.9, 11.3, 11.6], "optB88-vdW": [-2.37, 0.1, 12.2, 12.4, 12.5], "RPBE": [-2.16, 0.13, 11.8, 12.1, 12.2], "bonds_at_the_saddle": "O–O 1.68 Å", "log10_prefactor": 13.2}, {"step": "CH* + O* → HCO*", "times": "6", "rev-vdW-DF2": [0.29, 1.7, -4.9, -1.7, 0.5], "r²SCAN+rVV10": [0.35, 1.84, -6.3, -2.9, -0.5], "optB88-vdW": [0.21, 1.69, -4.7, -1.6, 0.6], "RPBE": [0.12, 1.67, -4.5, -1.4, 0.8], "bonds_at_the_saddle": "C–O 1.88 Å", "log10_prefactor": 13.2}, {"step": "HCO* → CO* + H*", "times": "6", "rev-vdW-DF2": [-1.07, 0.51, 8.8, 9.6, 10.2], "r²SCAN+rVV10": [-1.16, 0.61, 7.7, 8.8, 9.5], "optB88-vdW": [-1.07, 0.5, 8.9, 9.7, 10.3], "RPBE": [-1.24, 0.36, 10.4, 10.9, 11.3], "bonds_at_the_saddle": "C–H 1.18 Å", "log10_prefactor": 14.1}, {"step": "C* + O* → CO*", "times": "3", "rev-vdW-DF2": [-1.25, 1.87, -6.5, -3.0, -0.6], "r²SCAN+rVV10": [-1.18, 2.06, -8.5, -4.7, -2.0], "optB88-vdW": [-1.36, 1.87, -6.5, -3.0, -0.6], "RPBE": [-1.66, 1.83, -6.0, -2.6, -0.3], "bonds_at_the_saddle": "C–O 1.82 Å", "log10_prefactor": 13.4}, {"step": "CO* + O* → CO2*", "times": "9", "rev-vdW-DF2": [0.8, 1.28, -0.9, 1.5, 3.2], "r²SCAN+rVV10": [0.99, 1.42, -2.3, 0.4, 2.2], "optB88-vdW": [0.75, 1.3, -1.0, 1.4, 3.0], "RPBE": [0.36, 1.35, -1.5, 1.0, 2.7], "bonds_at_the_saddle": "O–C 1.76 Å", "log10_prefactor": 12.8}, {"step": "CO2* → CO2(g)", "times": "9", "rev-vdW-DF2": [0.17, 0.17, 12.3, 12.5, 12.6], "r²SCAN+rVV10": [0.26, 0.26, 11.4, 11.7, 11.9], "optB88-vdW": [0.22, 0.22, 11.8, 12.0, 12.2], "RPBE": [-0.1, 0.0, 13.0, 13.1, 13.1], "log10_prefactor": 14.0}, {"step": "H* + O* → OH*", "times": "6", "rev-vdW-DF2": [0.26, 1.18, 1.0, 3.1, 4.6], "r²SCAN+rVV10": [0.29, 1.33, -0.6, 1.8, 3.5], "optB88-vdW": [0.25, 1.21, 0.7, 2.9, 4.4], "RPBE": [0.2, 1.17, 1.1, 3.2, 4.7], "bonds_at_the_saddle": "O–H 1.43 Å", "log10_prefactor": 13.5}, {"step": "2 OH* → H2O* + O*", "times": "3", "rev-vdW-DF2": [-0.49, 0.0, 13.0, 13.1, 13.1], "r²SCAN+rVV10": [-0.47, 0.0, 13.0, 13.1, 13.1], "optB88-vdW": [-0.48, 0.0, 13.0, 13.1, 13.1], "RPBE": [-0.58, 0.0, 13.0, 13.1, 13.1], "bonds_at_the_saddle": "O–H 1.23 Å, H–O 1.20 Å", "log10_prefactor": 13.1}, {"step": "H2O* → H2O(g)", "times": "3", "rev-vdW-DF2": [0.53, 0.53, 10.0, 10.8, 11.3], "r²SCAN+rVV10": [0.7, 0.7, 8.2, 9.3, 10.1], "optB88-vdW": [0.52, 0.52, 10.1, 10.9, 11.4], "RPBE": [0.08, 0.08, 13.0, 13.1, 13.1], "log10_prefactor": 15.5}]}]}, "competing_reactions": {"fastest_steps_of_each_reactant_and_ligand": {"Ir(acac)3*": [{"step": "Ir(acac)3* → Ir(CH3C(O)CC(CH3)O)(acac)2* + H*", "values": "as above"}, {"step": "Ir(acac)3* → Ir(acac)3(g)", "rev-vdW-DF2": [2.22, 2.22, -1.2, 3.0, 5.9], "r²SCAN+rVV10": [3.06, 3.06, -10.1, -4.4, -0.3], "optB88-vdW": [2.22, 2.22, -1.2, 3.0, 5.9], "RPBE": [-1.53, 0.0, 13.0, 13.1, 13.1], "log10_prefactor": 22.5}, {"step": "Ir(acac)3* + O* → Ir(CH3C(O)CC(CH3)O)(acac)2* + OH*", "rev-vdW-DF2": [-0.65, 1.43, -0.5, 2.1, 3.8], "r²SCAN+rVV10": [-0.84, 1.59, -2.2, 0.6, 2.6], "optB88-vdW": [-0.65, 1.37, 0.1, 2.5, 4.2], "RPBE": [0.27, 1.17, 2.3, 4.3, 5.7], "bonds_at_the_saddle": "C–H 1.41 Å, H–O 1.22 Å", "log10_prefactor": 14.6}], "O2*": [{"step": "O2* → 2 O*", "values": "as above"}, {"step": "O2* → O2(g)", "rev-vdW-DF2": [1.59, 1.59, 0.3, 3.2, 5.1], "r²SCAN+rVV10": [1.55, 1.55, 0.8, 3.6, 5.5], "optB88-vdW": [1.61, 1.61, 0.2, 3.0, 5.0], "RPBE": [0.87, 0.87, 8.0, 9.5, 10.5], "log10_prefactor": 17.2}], "CH3OH*": [{"step": "CH3OH* → CH3OH(g)", "rev-vdW-DF2": [0.71, 0.71, 9.6, 10.7, 11.4], "r²SCAN+rVV10": [0.9, 0.9, 7.5, 9.0, 10.0], "optB88-vdW": [0.73, 0.73, 9.4, 10.5, 11.3], "RPBE": [0.04, 0.04, 13.0, 13.1, 13.1], "log10_prefactor": 16.9}, {"step": "acac* + CH3OH* → Hacac* + CH3O*", "rev-vdW-DF2": [0.27, 0.27, 9.8, 10.4, 10.8], "r²SCAN+rVV10": [0.21, 0.21, 10.3, 10.8, 11.2], "optB88-vdW": [0.29, 0.29, 9.6, 10.2, 10.6], "RPBE": [0.51, 0.51, 7.2, 8.2, 9.0], "bonds_at_the_saddle": "O–H 1.30 Å, O–H 1.16 Å", "log10_prefactor": 12.7}, {"step": "CH3OH* → CH2OH* + H*", "rev-vdW-DF2": [-0.22, 0.72, 6.8, 7.9, 8.7], "r²SCAN+rVV10": [-0.32, 0.75, 6.5, 7.7, 8.5], "optB88-vdW": [-0.16, 0.81, 5.9, 7.1, 8.1], "RPBE": [-0.01, 0.75, 6.5, 7.7, 8.5], "bonds_at_the_saddle": "C–H 1.53 Å", "log10_prefactor": 14.3}], "acac*": [{"step": "acac* + CH3OH* → Hacac* + CH3O*", "values": "as above"}, {"step": "acac* → CH3C(O)CC(CH3)O* + H*", "rev-vdW-DF2": [-0.39, 0.5, 9.4, 10.2, 10.7], "r²SCAN+rVV10": [-0.48, 0.52, 9.2, 10.0, 10.5], "optB88-vdW": [-0.36, 0.51, 9.2, 10.0, 10.6], "RPBE": [-0.46, 0.32, 11.2, 11.7, 12.0], "bonds_at_the_saddle": "C–H 1.48 Å", "log10_prefactor": 14.5}, {"step": "acac* → CH3C(CH)O* + CH3CO*", "rev-vdW-DF2": [-0.71, 0.39, 9.1, 9.8, 10.3], "r²SCAN+rVV10": [-0.8, 0.41, 9.0, 9.7, 10.2], "optB88-vdW": [-0.7, 0.37, 9.3, 10.0, 10.4], "RPBE": [-0.94, 0.36, 9.5, 10.1, 10.6], "bonds_at_the_saddle": "C–C 2.10 Å", "log10_prefactor": 13.2}]}, "the_precursor_alone": {"about": "One dose and purge of the precursor on the clean face at 400 °C, in rev-vdW-DF2's simulation.", "gases_given_off_less_taken_up_per_nm2": {"H2(g)": 4.9, "CO(g)": 2.9, "Ir(acac)3(g)": -0.48}, "left_on_each_nm2": {"C*": 4.0, "CH*": 0.16}, "one_of_its_routes": "Ir(acac)3(g) → Ir(s) + 6 CO(g) + 21/2 H2(g) + 9 C*", "steps": [{"step": "Ir(acac)3(g) → Ir(acac)3*", "values": "as above"}, {"step": "Ir(acac)3* → Ir(CH3C(O)CC(CH3)O)(acac)2* + H*", "values": "as above"}, {"step": "Ir(CH3C(O)CC(CH3)O)(acac)2* → Ir(acac)2* + CH3C(O)CC(CH3)O*", "values": "as above"}, {"step": "Ir(acac)2* → Ir(CH3C(O)CC(CH3)O)(acac)* + H*", "values": "as above"}, {"step": "Ir(CH3C(O)CC(CH3)O)(acac)* → Ir(acac)* + CH3C(O)CC(CH3)O*", "values": "as above"}, {"step": "Ir(acac)* → Ir(CH3C(O)CC(CH3)O)* + H*", "values": "as above"}, {"step": "Ir(CH3C(O)CC(CH3)O)* → Ir* + CH3C(O)CC(CH3)O*", "values": "as above"}, {"step": "CH3C(O)CC(CH3)O* → CH3C(C)O* + CH3CO*", "times": "3", "values": "as above"}, {"step": "CH3C(C)O* → CH3CO* + C*", "times": "3", "values": "as above"}, {"step": "CH3CO* → CH2CO* + H*", "times": "6", "values": "as above"}, {"step": "CH2CO* → CHCO* + H*", "times": "6", "values": "as above"}, {"step": "CHCO* → CO* + CH*", "times": "6", "values": "as above"}, {"step": "CO* → CO(g)", "times": "6", "values": "as above"}, {"step": "CH* → C* + H*", "times": "6", "rev-vdW-DF2": [0.47, 1.1, 2.6, 4.5, 5.8], "r²SCAN+rVV10": [0.37, 1.05, 3.2, 4.9, 6.2], "optB88-vdW": [0.5, 1.17, 1.9, 3.9, 5.3], "RPBE": [0.54, 1.17, 1.9, 3.9, 5.3], "bonds_at_the_saddle": "C–H 1.53 Å", "log10_prefactor": 14.2}, {"step": "2 H* → H2*", "times": "21/2", "values": "as above"}, {"step": "H2* → H2(g)", "times": "21/2", "values": "as above"}, {"step": "Ir* → Ir(s)", "values": "as above"}]}, "by_thermodynamics": {"about": "Each reactant's most favourable overall reaction by itself or with the film, whatever its rate, among the calculated solids and this network's gases, by rev-vdW-DF2's free energy at 300 °C.", "Ir(acac)3": {"reaction": "Ir(acac)3(g) → Ir(s) + 27/4 C(s) + 3 CO2(g) + 21/4 CH4(g)", "electronic energy, and free energy at 200, 300 and 400 °C with each gas at 1 bar, in eV": {"rev-vdW-DF2": [-4.68, -9.81, -10.78, -11.72], "r²SCAN+rVV10": [-4.52, -9.65, -10.61, -11.55], "optB88-vdW": [-4.56, -9.69, -10.65, -11.59], "RPBE": [-5.51, -10.64, -11.61, -12.55]}, "agreement": "The functionals agree on the sign at 300 °C, where they differ by up to 1.00 eV, or 9% of its mean size."}, "O2": {"reaction": "Ir(s) + O2(g) → IrO2(s)", "electronic energy, and free energy at 200, 300 and 400 °C with each gas at 1 bar, in eV": {"rev-vdW-DF2": [-2.81, -1.81, -1.61, -1.41], "r²SCAN+rVV10": [-2.98, -1.98, -1.78, -1.58], "optB88-vdW": [-3.06, -2.06, -1.87, -1.67], "RPBE": [-1.8, -0.8, -0.61, -0.41]}, "agreement": "The functionals agree on the sign at 300 °C, where they differ by up to 1.26 eV, or 86% of its mean size."}, "CH3OH": {"reaction": "CH3OH(g) → 1/4 CO2(g) + 3/4 CH4(g) + 1/2 H2O(g)", "electronic energy, and free energy at 200, 300 and 400 °C with each gas at 1 bar, in eV": {"rev-vdW-DF2": [-0.68, -0.99, -1.04, -1.09], "r²SCAN+rVV10": [-0.7, -1.01, -1.06, -1.11], "optB88-vdW": [-0.68, -0.99, -1.04, -1.1], "RPBE": [-0.78, -1.09, -1.15, -1.2]}, "agreement": "The functionals agree on the sign at 300 °C, where they differ by up to 0.11 eV, or 10% of its mean size."}}, "decomposition_in_the_gas": {"method": "Single points in Gaussian bases in our DFT code, on PBE0-D3(BJ) structures, for the single steps that a search with the learned potential OrbMol-v2 found likeliest. Saddles have transition-state theory's rates, and bonds that break without one a ceiling, from rejoining at every collision. The rates are for 10 Pa of the vapour in 100 Pa of N2, and are forward ones alone, so less is lost where the products rejoin. Surfaces, chains and routes of several steps aren't counted, and can be far faster. Against 5 measured rates of silanes' and aluminium alkyls' eliminations at high pressure, the rates were off by a mean factor of 18.1 in ωB97M-V, 19.8 in PBE0-D3(BJ) and 86.0 in r²SCAN-D4. As free-energy barriers, in ωB97M-V, 8 differences between them of over 0.2 eV (0.68 on average) were 29% off, and 100% had the right sign. So ωB97M-V missed our pass mark (tenfold, with differences under 50% off and 85% right in sign). No transition metal's rate was checked, nor the slowing at low pressure. These rates aren't in the simulation.", "Ir(acac)3": {"fastest_at_400_°C": "Ir(acac)3 → Ir(acac)2 + acac", "log10 of a ceiling on the calculated channels' forward rate per second at 200, 300 and 400 °C": {"ωB97M-V": [-12.3, -6.2, -2.0], "PBE0-D3(BJ)": [-11.5, -5.6, -1.4], "r²SCAN-D4": [-12.6, -6.5, -2.2], "ωB97M(2)": [-14.3, -7.9, -3.4]}}, "O2": {"fastest_at_400_°C": "O2 → 2 O", "log10 of a ceiling on the calculated channels' forward rate per second at 200, 300 and 400 °C": {"ωB97M-V": [-48.3, -38.7, -32.0], "PBE0-D3(BJ)": [-49.1, -39.4, -32.5], "r²SCAN-D4": [-51.4, -41.2, -34.1], "ωB97M(2)": [-47.9, -38.4, -31.7], "CCSD(T)": [-45.8, -36.6, -30.2]}}, "CH3OH": {"fastest_at_400_°C": "CH3OH → CH3 + OH", "log10 of a ceiling on the calculated channels' forward rate per second at 200, 300 and 400 °C": {"ωB97M-V": [-27.2, -20.1, -15.0], "PBE0-D3(BJ)": [-26.3, -19.3, -14.4], "r²SCAN-D4": [-24.5, -17.9, -13.2], "ωB97M(2)": [-27.5, -20.3, -15.2], "CCSD(T)": [-26.8, -19.7, -14.8]}}}}, "simulated_growth": {"about": "Simulated every 25 °C. Growth is the metal's atoms a nm² in the last cycle, and counts from 0.15. It's unlimited, as in chemical vapour deposition, if it's over 30 or if a dose of the precursor by itself still deposits over a quarter as much after 200 to 1,900 s of it, on the shared steps, which lack any traps or routes that this cycle's add. That deposit may then still be changing, by tenfold or more. What one reactant deposits otherwise is named at about that share, and etching is a net loss of the metal. Such rates assume an endless supply of gas. Self-limited growth needn't be saturated, since the cycle may clear the residues that stop a reactant by itself. A window is where growth is self-limited, the metal's share of the deposit is within 9 at.% of the film's, the precursor doesn't go on depositing with its residues, and no foreign solid is named. One is named only if it's favoured at the end of every dose (in unlimited growth, of the precursor's), among the elements and the incomplete set of compounds, nearly all binary, that were calculated. The face also has to hold over one atom a nm² of each of its foreign elements, even if only in whole ligands, so a solid may be favoured within a window too. Of several, the one that gains most for each of its atoms is named, though another may be more stable. All four functionals put every checked deposition from a halide, a carbonyl or RuO4 too far uphill, by about half of its enthalpy's mean size, so a lack of growth, or etching, may be false even where they agree.", "doubt": "The precursor's carbon has no sink in the model's main runs, so any that stays shuts the face, and limits the growth by assumption. A lack of deposition by the precursor alone, or a window's upper end, is therefore no sign that it's stable. In the other limit, if its carbon can also become graphite with no barrier, which may be too easy, the precursor alone first goes on depositing at 225 °C in rev-vdW-DF2. Only bare C atoms and chains become graphite, so any other fragments can jam the face, and delay that by over 100 K. IrO2 or IrO3 leaves as fast as its vapour pressure in the model allows at 325 to 650 °C in rev-vdW-DF2; 500 to 650 °C in r²SCAN+rVV10; 325 to 650 °C in optB88-vdW. That rate is an upper bound, and the pressure can be several powers of ten off, so any etching, onset or end of growth there is unsure. Up to 400 °C the film is etched as IrO3 in only some functionals (350 to 400 °C in rev-vdW-DF2; 375 to 400 °C in optB88-vdW; 50 to 400 °C in RPBE), so that may be their error. At 50 °C that gas's vapour pressure is about 1e-21 Pa in rev-vdW-DF2, 1e-30 Pa in r²SCAN+rVV10, 1e-22 Pa in optB88-vdW and 1e2 Pa in RPBE.", "rev-vdW-DF2": {"outcomes": {"50 to 100 °C": "no growth of Ir, with solid C favoured", "125 to 225 °C": "no growth of Ir", "250 to 275 °C": "self-limited growth", "300 to 325 °C": "no growth of Ir", "350 to 650 °C": "etching"}, "°C": [100, 150, 200, 250, 300, 350, 400], "Ir in a cycle": [0.01, 0.0052, 0.0099, 0.18, -0.016, -0.55, -6.9], "Ir from the precursor alone, with no sink for its carbon": [0, 0, 0, 0, 0, 0, 0], "Ir from the precursor alone, if its residues can form solids, and its carbon graphite, with no barrier": [0, 0, 0.04, 0.46, 3.3, 21, 100], "C left in broken ligands by its first dose": [14, 13, 11, 7.3, 5.6, 4.8, 4.3], "at_225_°C_where_the_cycles_give_no_growth": {"left_on_each_nm2": {"CO*": 6.5, "CH*": 0.14}, "most_limiting_step": "CO* → CO(g), in the dose and purge of CH3OH. Its barrier on the bare face is 2.18 eV. Made ten times faster both ways, it raises the growth a few cycles later from 0.062 to 0.25, the most of 39 tried that pile up no residue. Over the last 20 of 200 more cycles the mean growth is 0.25 with that haste, and 0.062 without."}}, "r²SCAN+rVV10": {"outcomes": {"50 to 125 °C": "no growth of Ir, with solid C favoured", "150 to 250 °C": "no growth of Ir", "275 to 325 °C": "self-limited growth", "350 to 500 °C": "no growth of Ir", "525 to 650 °C": "etching"}, "°C": [100, 150, 200, 250, 300, 350, 400], "Ir in a cycle": [0.024, 0.0063, 0, 0.072, 0.45, 0.081, 0], "Ir from the precursor alone, with no sink for its carbon": [0, 0, 0, 0, 0, 0, 0], "Ir from the precursor alone, if its residues can form solids, and its carbon graphite, with no barrier": [0, 0, 0.011, 0.15, 1.3, 10, 66], "C left in broken ligands by its first dose": [14, 14, 11, 8.3, 7.1, 7.4, 6.6], "at_250_°C_where_the_cycles_give_no_growth": {"left_on_each_nm2": {"CO*": 7.6, "CH*": 0.11}, "most_limiting_step": "CO* → CO(g), in the dose and purge of CH3OH. Its barrier on the bare face is 2.43 eV. Made ten times faster both ways, it raises the growth a few cycles later from 0.072 to 0.28, the most of 37 tried that pile up no residue. Over the last 20 of 200 more cycles the mean growth is 0.28 with that haste, and 0.072 without."}}, "optB88-vdW": {"outcomes": {"50 to 150 °C": "no growth of Ir, with solid C favoured", "175 to 350 °C": "no growth of Ir", "375 to 650 °C": "etching"}, "°C": [100, 150, 200, 250, 300, 350, 400], "Ir in a cycle": [0, 0, 0.011, 0.1, -0.0053, -0.15, -2.1], "Ir from the precursor alone, with no sink for its carbon": [0, 0, 0, 0, 0, 0, 0], "Ir from the precursor alone, if its residues can form solids, and its carbon graphite, with no barrier": [0, 0, 0.055, 0.58, 4.2, 26, 120], "C left in broken ligands by its first dose": [14, 13, 12, 9.1, 7.1, 5.4, 4.2], "at_350_°C_where_the_cycles_give_no_growth": {"left_on_each_nm2": {"CH*": 2.5, "C*": 2.4, "CHC*": 0.46, "C2*": 0.21}}}, "RPBE": {"outcomes": {"50 to 650 °C": "etching"}, "°C": [100, 150, 200, 250, 300, 350, 400], "Ir in a cycle": [-40, -280, -1300, -4600, -12000, -26000, -49000], "Ir from the precursor alone, with no sink for its carbon": [0, 0, 0, 0, 0, 0, 0], "Ir from the precursor alone, if its residues can form solids, and its carbon graphite, with no barrier": [0, 0, 0, 0, 0, 0, 0], "C left in broken ligands by its first dose": [0, 0, 0, 0, 0, 0, 0]}, "rev-vdW-DF2, if every adsorbate crowds every other": {"50 to 225 °C": "no growth of Ir, with solid C favoured", "250 to 300 °C": "no growth of Ir, with solid IrO2 favoured", "325 °C": "self-limited growth", "350 to 650 °C": "etching"}}, "one_simulated_cycle": {"about": "Cycle 3 of rev-vdW-DF2's simulation at 275 °C, on each nm². Only the largest amounts are given.", "doses": [{"dose": "Ir(acac)3", "gases_given_off_less_taken_up": {"CO(g)": 4.1, "H2(g)": 2.1, "Ir(acac)3(g)": -0.31}, "left_after_its_purge": {"CH*": 3.1, "C*": 1.8, "CO*": 0.18}}, {"dose": "O2", "gases_given_off_less_taken_up": {"O2(g)": -11, "CO2(g)": 5.1, "H2O(g)": 1.6}, "left_after_its_purge": {"O*": 10}}, {"dose": "CH3OH", "gases_given_off_less_taken_up": {"H2(g)": 230, "CH3OH(g)": -120, "CO(g)": 100, "HCHO(g)": 10, "CO2(g)": 7.0, "H2O(g)": 5.4}, "left_after_its_purge": {"CO*": 2.5, "C*": 1.2, "CH*": 0.88}}]}, "simulated_window_up_to_400_°C": {"rev-vdW-DF2": "250 to 275 °C", "r²SCAN+rVV10": "275 to 325 °C", "optB88-vdW": "none", "RPBE": "none", "agreement": "The functionals disagree on whether there is one.", "rev-vdW-DF2, if every adsorbate crowds every other": "325 °C", "rev-vdW-DF2, if the steps whose tops weren't found have no barrier": "250 to 275 °C", "what the precursor's own deposition leaves of each window if its carbon can also become graphite with no barrier": {"rev-vdW-DF2": "none", "r²SCAN+rVV10": "none"}, "caveat": "Within rev-vdW-DF2's window, a long dose of the precursor by itself favours solid C. It might go on decomposing on that solid, which the model can't show, so a real window may end far lower.", "solids_within_a_cycle": "At 275 °C rev-vdW-DF2 favours solid C after Ir(acac)3, by 0.75 eV an atom; and IrO2 after O2, by 0.44 eV an atom; and C after CH3OH, by 0.67 eV an atom. The model keeps such atoms on top, for another dose to remove, so a real film may be less pure, or that solid."}}